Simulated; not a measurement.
{"formula": "Tl2H2Se", "space_group": "C2/m", "property": "effective masses", "method": {"name": "r²SCAN+rVV10 without spin–orbit coupling or phonons, as the bare bands' conductivity masses, averaged over each edge's carriers at 300 K", "program": "The DFT code and BoltzTraP2 26.3.1", "known_error": "Without spin–orbit coupling, masses in compounds of Tl, Pb, Bi, Po or At can be far off, and in our tests on two lead chalcogenides were about four times the measured ones or more."}, "notes": ["The layers lie in the ab plane.", "A carrier's mass is the harmonic mean over directions.", "The distance to the next band is the least at one k-point, among the states within 0.1 eV of the edge.", "Spin–orbit coupling on its heavy atoms can change the masses markedly.", "Coordinates of k are in the reciprocal axes of the conventional cell.", "The remaining notes are on the crystal's structure and ground state.", "Without spin–orbit coupling, a narrow gap in r²SCAN+rVV10 of a compound of Sb, Te, Hg or Tl can be too wide as well as too narrow.", "With spin–orbit coupling a gap in r²SCAN+rVV10 is usually too narrow, so it needn't be nearer the real one than the gap without."], "values": {"electron_mass_mₑ": 0.36, "electron_masses_by_direction_mₑ": {"at 13° from a": 0.21, "along b": 0.41, "at 13° from the normal to the ab plane": 0.84}, "electron_mass_within_layers_mₑ": 0.29, "electron_density_of_states_mass_mₑ": 0.45, "effective_density_of_conduction_states_at_300_K_per_cm3": 7.5e+18, "conduction_bottom_at": "zone-boundary point k = (1, 0, −0.5)", "distance_to_the_next_conduction_band_eV": 1.43, "hole_mass_mₑ": 1.6, "hole_masses_by_direction_mₑ": {"at 7° from c": 1.1, "at 7° from the normal to the bc plane": 1.9, "along b": 2.0}, "hole_mass_within_layers_mₑ": 1.9, "hole_density_of_states_mass_mₑ": 1.6, "effective_density_of_valence_states_at_300_K_per_cm3": 5.2e+19, "valence_top_at": "zone-boundary point k = (0, 0, 0.5)", "distance_to_the_next_valence_band_eV": 0.66}, "structure": {"cell": {"a": 7.239, "b": 4.181, "c": 9.579, "beta": 102.77}, "sites": [["Tl", "4i", 0.2768, 0, 0.8092], ["H", "4i", 0.4714, 0, 0.528], ["Se", "2a", 0, 0, 0]], "relaxed_in": "r²SCAN+rVV10", "starting_structure": "a calculated one from the Alexandria database"}, "ground_state": {"method": "r²SCAN+rVV10", "program": "dft", "energy_above_hull_meV_per_atom": 65, "magnetic_order": "none"}, "run_times": {"this_property": ["r²SCAN+rVV10 single point with band energies (5 atoms, 72 k-points, bands at 116 k-points): 10 s on 4 vCPUs (Intel Xeon).", "r²SCAN+rVV10 single point with band energies, 4 runs (5 atoms, 72 k-points): from 7 s (bands at 320 k-points) to 10 s (bands at 261 k-points) on 16 vCPUs (Intel Xeon), summing to 35 s.", "BoltzTraP2, band interpolation and Boltzmann transport (5 atoms, 2 bands, 641 irreducible k-points): 5 s on 4 vCPUs (Intel Xeon).", "Together these used 10 vCPU-minutes."]}}